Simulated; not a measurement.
{"formula": "VP2S6", "space_group": "P1", "property": "refractive index and optical absorption", "method": {"name": "r²SCAN+rVV10 by independent particles, moved to HSE06's gap, without excitons, local fields, phonons or spin–orbit coupling", "program": "dft", "known_error": "We have no test on magnets, and in our tests on 54 other crystals with direct gaps over 1.2 eV, it missed the refractive index measured below the gap by 3% on average."}, "notes": ["HSE06 can open a false gap in a magnetic chalcogenide, pnictide or intermetallic compound of V, Cr, Fe, Co or Ni that is really a metal, or make a real gap far too wide: in one of our tests three times the measured one.", "The onsets share the error of HSE06's gap. In our tests on 44 magnetic insulators of 3d metals, HSE06 missed the measured gap, mostly an edge of absorption, by 0.7 eV on average, and was usually too wide.", "Coordinates of k are in the reciprocal axes of the conventional cell.", "The remaining notes are on the crystal's structure and ground state.", "Without a U, the gap in r²SCAN+rVV10 of a compound with moments on an open d shell can be several times too narrow.", "r²SCAN+rVV10 can choose the wrong magnetic order, or give one to a crystal that really has none."], "caution": "Some of these results are doubtful; see the notes after them.", "structure": {"cell": {"a": 5.891, "b": 5.93, "c": 7.114, "alpha": 66.01, "beta": 66.42, "gamma": 60.23}, "sites": [["V", "1a", 0, 0, 0], ["P", "1a", 0.6257, 0.5886, 0.1708], ["P", "1a", 0.7286, 0.7024, 0.8281], ["S", "1a", 0.0743, 0.3784, 0.7511], ["S", "1a", 0.2483, 0.8756, 0.2486], ["S", "1a", 0.4088, 0.7568, 0.7513], ["S", "1a", 0.6279, 0.2146, 0.2486], ["S", "1a", 0.7944, 0.0403, 0.7505], ["S", "1a", 0.9165, 0.5908, 0.2485]], "relaxed_in": "r²SCAN+rVV10", "starting_structure": "a calculated one from the Alexandria database"}, "values": {"refractive_index_at_long_wavelengths": 2.98, "electronic_permittivity": 8.88, "refractive_index_at_589_nm": 2.68, "refractive_index_at_589_nm_by_polarisation": {"at 19° from a": 2.48, "at 27° from b": 2.59, "at 18° from c": 2.95}, "birefringence_at_long_wavelengths": 0.414, "birefringence_at_589_nm": 0.47, "abbe_number": null, "onset_of_direct_absorption_at_1_per_μm_eV": 1.33, "onset_above_band_gap_eV": 0.09, "onset_of_direct_absorption_at_10_per_μm_eV": 1.52, "direct_absorption_at_589_nm_per_μm": 8.4, "efficiency_of_an_ideal_solar_cell_0.5_μm_thick_by_direct_absorption_percent": 30.5}, "ground_state": {"method": "r²SCAN+rVV10", "program": "dft", "energy_above_hull_meV_per_atom": 35, "magnetic_order": "ferromagnetic", "kind_of_order_is_decided_in_this_method": false}, "notes_on_the_results": {"notes": ["Every transition is moved up by 0.89 eV, which makes the least direct gap 1.32 eV, as in HSE06. The band gap in HSE06 is 1.24 eV, and without phonons nothing is absorbed between the two.", "The transition across r²SCAN+rVV10's least direct gap, at a point near k = (0.61, 0.25, 0.23), is weak: its Kane energy 2|p|²/m is 0.09 eV, as a mean over polarisations. No transition at that point up to 3.0 eV higher has a mean Kane energy of 1 eV.", "The polarisations' onsets lie close together: their spread, from where one reaches 1 per μm to where all do, is 0.06 eV.", "Up to 8 eV, the mean ε₂, smoothed, has peaks of 7.8 at 1.7 eV, 6.0 at 3.8 eV, 5.7 at 4.8 eV and 8.7 at 6.0 eV.", "Light of 589 nm lies above the direct gap, so the index there is the real part of a complex one, which we haven't tested and which can change fast with the wavelength. The mean index rises by 0.6225 from 656 to 486 nm, for an Abbe number of 2.7, which doesn't count, since the crystal absorbs at or near those wavelengths.", "Sunlight (AM1.5G) offers 38.0 mA/cm² above the band gap of 1.24 eV, of which a film 500 nm thick on a mirror, with no reflection at its front, absorbs 35.1 by direct transitions. With only the radiative loss of a perfect absorber with that gap, a film's efficiency would be 30.5%. That is as uncertain as the absorption near the edge.", "The shift exceeds the gap that it corrects, so the strength of the absorption near the edge is uncertain. Where that absorption is strong, the index is uncertain too, even at long wavelengths. In a magnet one shift for all transitions is crude, and those within an ion's own shell, which colour many such crystals, are missing. Local fields would lower the index and the absorption most for light polarised perpendicular to its layers. In our tests on four layered semiconductors, that index less the one within the layers was 0.2 to 0.6 too high, so a large birefringence may be half the real one, and a small one many times too small or of the wrong sign.", "The remaining notes are on the crystal's structure and ground state.", "The crystal's relaxation began in space group R3 with 9 atoms in the primitive cell, and didn't keep that symmetry."]}, "run_times": {"this_property": ["HSE06 single point with band energies (9 atoms, 48 k-points, bands at 11 k-points, spin-polarised): 45 s on 16 vCPUs (AMD EPYC).", "r²SCAN+rVV10 single point with independent-particle optics, 2 runs (9 atoms, 240 k-points, spin-polarised): 90 s (1 k-point for the optics, 17 empty bands) and 4.1 min (42 empty bands) on 16 vCPUs (AMD EPYC).", "Together these used 1.7 vCPU-hours."]}}